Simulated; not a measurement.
{"formula": "Sr2ZnSnO5", "space_group": "Cmc2_1", "property": "refractive index and optical absorption", "method": {"name": "r²SCAN by independent particles, moved to HSE06's gap, without excitons, local fields, phonons or spin–orbit coupling", "program": "dft", "known_error": "In our tests on 54 crystals with direct gaps over 1.2 eV, it missed the refractive index measured below the gap by 3% on average, while Abbe numbers were about a quarter too high, and absorption near the edge was often only half the measured."}, "notes": ["The onsets share the error of HSE06's gap. In our tests on 31 oxides and halides of Zn, Cd, Ga, In, Ge, Sn or Sb, HSE06's gap was nearly always narrower than the measured one, by 0.55 eV on average.", "The remaining notes are on the crystal's structure and ground state.", "The gap of an oxide of Zn, Cd, In or tetravalent Sn in r²SCAN is often half the real one."], "structure": {"cell": {"a": 3.305, "b": 14.142, "c": 10.568}, "sites": [["Sr", "4a", 0, 0.1007, 0], ["Sr", "4a", 0, 0.1309, 0.3769], ["Zn", "4a", 0, 0.4608, 0.2296], ["Sn", "4a", 0, 0.2143, 0.6637], ["O", "4a", 0, 0.067, 0.6385], ["O", "4a", 0, 0.28, 0.033], ["O", "4a", 0, 0.3055, 0.2901], ["O", "4a", 0, 0.357, 0.6814], ["O", "4a", 0, 0.4971, 0.8982]], "relaxed_in": "r²SCAN", "starting_structure": "a calculated one from the Alexandria database"}, "values": {"refractive_index_at_long_wavelengths": 1.91, "electronic_permittivity": 3.63, "refractive_index_at_589_nm": 1.94, "refractive_index_at_589_nm_by_polarisation": {"along a": 1.97, "along b": 1.96, "along c": 1.91}, "birefringence_at_long_wavelengths": 0.054, "birefringence_at_589_nm": 0.055, "abbe_number": 32, "onset_of_direct_absorption_at_1_per_μm_eV": 3.6, "onset_above_band_gap_eV": 0.15, "onset_of_direct_absorption_at_10_per_μm_eV": 5.11, "direct_absorption_at_589_nm_per_μm": 0, "efficiency_of_an_ideal_solar_cell_0.5_μm_thick_by_direct_absorption_percent": 0.9}, "ground_state": {"method": "r²SCAN", "program": "dft", "energy_above_hull_meV_per_atom": 67, "magnetic_order": "none"}, "notes_on_the_results": {"notes": ["Every transition is moved up by 1.09 eV, which makes the least direct gap 3.46 eV, as in HSE06. That is also its band gap.", "The transition across r²SCAN's least direct gap, at Γ, is weak: its Kane energy 2|p|²/m is 0.71 eV, as a mean over polarisations (2.1 along a, 0.00 along b and 0.00 along c). The first transition at that point whose mean Kane energy is 1 eV or more lies 0.51 eV higher.", "Some polarisation reaches 1 per μm at 3.48 eV, and at 3.97 eV all of them do, a spread of 0.48 eV. By axis, it is first reached at 3.48 eV along a, 3.97 eV along b and 3.62 eV along c.", "Up to 10 eV, the mean ε₂, smoothed, has a peak of 3.8 at 8.1 eV."]}, "run_times": {"this_property": ["HSE06 single point with band energies (18 atoms, 81 k-points, bands at 5 k-points): 70 s on 16 vCPUs (AMD EPYC).", "r²SCAN single point with independent-particle optics, 2 runs (18 atoms, 80 k-points): 45 s (1 k-point for the optics, 46 empty bands) and 11 min (74 empty bands) on 4 vCPUs (AMD EPYC).", "Together these used 65 vCPU-minutes."]}}